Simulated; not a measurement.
{"formula": "Y3GeTe2", "space_group": "C2/c", "property": "Bader charges", "method": {"name": "r²SCAN+rVV10, with Bader's analysis of the density", "program": "our DFT code", "known_error": "In our tests on over 100 crystals, our DFT code's and VASP's mean charges of an element differed by 0.01 e in the median, and by about 0.3 e at most, in perchlorates, where our DFT code's match a calculation with all the electrons."}, "notes": ["A Bader charge is not an oxidation state: in a salt it's usually smaller, and in an alloy it also counts how the atoms share the space.", "Our own script averages the atoms' charges, and gives any maximum of the density on a bond between two like atoms of a non-metal or metalloid to those atoms.", "Electrons between the atoms, as in an electride, count as an atom's unless the density has a maximum there.", "The values leave out spin–orbit coupling."], "structure": {"cell": {"a": 7.504, "b": 12.808, "c": 7.382, "beta": 109.65}, "sites": [["Y", "4c", 0.25, 0.25, 0], ["Y", "8f", 0.2172, 0.0738, 0.4954], ["Ge", "4e", 0, 0.9106, 0.25], ["Te", "4e", 0, 0.2586, 0.25], ["Te", "4e", 0, 0.581, 0.25]], "relaxed_in": "r²SCAN+rVV10", "starting_structure": "a calculated one from the Alexandria database"}, "values": {"mean_charges_e": {"Y": 1.7, "Ge": -2.16, "Te": -1.47}, "mean_basin_volumes_Å3": {"Y": 16.8, "Ge": 36.6, "Te": 40.0}}, "ground_state": {"method": "r²SCAN+rVV10", "program": "our DFT code", "energy_above_hull_meV_per_atom": 15, "magnetic_order": "none"}, "notes_on_the_results": {"notes": ["The remaining notes are on the crystal's structure and ground state.", "The crystal lies 15 meV per atom above another structure of this formula, one built by analogy with a form of Ce₃GeTe₂, in space group C2/m."]}, "run_times": {"this_property": ["Our DFT code, r²SCAN+rVV10 single point with Bader charges (12 atoms, 288 k-points): 37 s on 16 vCPUs (Intel Xeon)."]}}